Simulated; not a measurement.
{"formula": "Ca3Fe2Si3O12", "space_group": "Ia-3d", "property": "the elastic constants, and the bulk, shear and Young's moduli", "method": {"name": "small strains, starting from the crystal as relaxed in r²SCAN+D3", "program": "our DFT code", "run_in": "r²SCAN+D3", "as_run": ["Our DFT code strained the relaxed crystal, in r²SCAN+D3."], "in_general": "The cell is strained slightly along each independent direction, its atoms are relaxed, and the elastic constants are read from the stresses, in the ground state's own method and magnetic order. The moduli are Hill's means for a dense polycrystal at 0 K. They say how a perfect crystal gives at first, and nothing of when it yields or breaks. Our DFT code, VASP or ABINIT gives the forces and stresses, and our own scripts fit the constants to them. Outside our DFT code they also relax the atoms, and they correct VASP's stress for its cutoff."}, "notes": ["Our DFT code strained the relaxed crystal, in r²SCAN+D3."], "structure": {"cell": {"a": 12.026}, "sites": [["Ca", "24c", 0.125, 0, 0.25], ["Fe", "16a", 0, 0, 0], ["Si", "24d", 0.375, 0, 0.25], ["O", "96h", 0.0395, 0.0494, 0.6556]], "relaxed_in": "r²SCAN+D3", "starting_structure": "a measured one from the Crystallography Open Database"}, "values": {"bulk_modulus_in_GPa": 158, "shear_modulus_in_GPa": 89, "Young's_modulus_in_GPa": 224}, "notes_on_the_results": {"notes": ["Elastic constants in GPa (atoms relaxed under strains of about 1%): C₁₁ = 289, C₁₂ = 92.8, C₄₄ = 83.0.", "A polycrystal, by Hill's mean: bulk modulus 158 GPa, shear modulus 88.8 GPa, Young's modulus 224 GPa, Poisson's ratio 0.26."]}, "run_times": {"this_calculation": ["Our DFT code, r²SCAN+D3 relaxation in a fixed cell for the elastic constants, 3 runs (160 atoms, 3×3×3 k-mesh, spin-polarised, 5 steps): 3.1 to 6.9 min each on 16 vCPUs (AMD EPYC), summing to 17 min."]}}